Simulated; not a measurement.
{"formula": "Pb2O3", "space_group": "P2_1/c", "property": "the band gap in LAK, TASK, mTASK or HLE17, semilocal stand-ins for a hybrid", "method": {"name": "a meta-GGA made for gaps, starting from the crystal as relaxed in r²SCAN", "program": "VASP 6.6.1", "settings": {"functional": "HLE17"}, "run_in": "HLE17", "in_general": "Each meta-GGA is self-consistent on the ground state's structure and magnetic order, without spin–orbit coupling. Against measured gaps, our mean signed errors for s–p semiconductors and for insulators over 4.5 eV were: TASK +0.1 and −0.5 eV, mTASK +0.4 and +0.5, LAK −0.2 and −2.4, HLE17 −0.3 and −1.7, and r²SCAN −0.6 and −2.5. All were low for oxides with empty d shells, and TASK averaged −0.7 in oxides and fluorides. VASP gives the levels, and our own scripts find the band edges. Any check in GPAW calls Libxc through a wrapper of our own for LAK and HLE17, and makes some of its PAW files afresh.", "caveats": ["HLE17's authors scaled its exchange and correlation empirically, partly to match semiconductors' measured band gaps, and this crystal may have been among those used."]}, "structure": {"cell": {"a": 7.601, "b": 5.673, "c": 7.879, "beta": 113.02}, "sites": [["Pb", "4e", 0.0871, 0.2457, 0.1165], ["Pb", "4e", 0.3876, 0.7423, 0.8499], ["O", "4e", 0.0629, 0.0697, 0.3584], ["O", "4e", 0.1907, 0.5899, 0.551], ["O", "4e", 0.3677, 0.1272, 0.7621]], "relaxed_in": "r²SCAN", "starting_structure": "a calculated one from the Materials Project"}, "values": {"band_gap_in_HLE17_in_eV": 1.35, "excess_of_the_least_direct_gap_over_the_band_gap_in_HLE17_in_eV": 0.12}, "notes_on_the_results": {"notes": ["Band gap in HLE17, by VASP, on the structure that r²SCAN gave: 1.35 eV, indirect, from a point near k = (0, 0.17, 0) to the zone-boundary point k = (0.5, 0, 0). The least direct gap is 1.47 eV, at the zone-boundary point k = (0.5, 0, 0). Here k is in the reciprocal axes of the conventional cell.", "Band gap in r²SCAN itself, by our DFT code in the ground state: 1.41 eV, indirect, from a point near k = (0.06, 0.19, −0.06) to the zone-boundary point k = (0.5, 0, 0)."]}, "run_times": {"this_calculation": ["VASP, HLE17 ground state and band-edge search (20 atoms, 36 k-points): 22 min on 16 vCPUs (Intel Xeon)."]}}